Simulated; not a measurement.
{"formula": "YCuSnSe2S", "space_group": "Cmcm", "property": "spin–orbit splittings at the band edges", "method": {"name": "r²SCAN with spin–orbit coupling", "program": "dft", "known_error": "In our tests on 11 semiconductors with no atom heavier than tellurium, r²SCAN's split-off energies were typically 5% under the measured ones (in Carrier and Wei, arXiv:cond-mat/0403409), while its gaps are usually too narrow, and its spin splittings have had only one test against measurement (Sakano et al., arXiv:1205.3005)."}, "notes": ["The bands, and so the gap, were made self-consistent with spin–orbit coupling, with no atom moved.", "The crystal has an inversion, which with time reversal keeps every level twofold, so no band's spins are split.", "Coordinates of k are in the reciprocal axes of the conventional cell.", "The remaining notes are on the crystal's structure and ground state.", "r²SCAN puts Cu's and Ag's filled d levels too high, so such a compound's gap is typically 0.6 to 1.1 eV too narrow, and can close."], "values": {"r²SCAN_gap_without_the_coupling_eV": 1.48, "r²SCAN_gap_with_the_coupling_eV": 1.43, "valence_top_at": "Γ", "conduction_bottom_at": "zone-boundary point k = (0.5, 0.5, 0)", "valence_spin_splitting_meV": 0, "valence_spin_splitting_coefficient_α_eV_Å": 0, "conduction_spin_splitting_meV": 0, "conduction_spin_splitting_coefficient_α_eV_Å": 0}, "structure": {"cell": {"a": 3.982, "b": 13.291, "c": 10.252}, "sites": [["Y", "4a", 0, 0, 0], ["Cu", "4c", 0, 0.4762, 0.25], ["Sn", "4c", 0, 0.7471, 0.25], ["Se", "8f", 0, 0.3556, 0.0689], ["S", "4c", 0, 0.0743, 0.25]], "relaxed_in": "r²SCAN", "starting_structure": "a calculated one from the Open Quantum Materials Database"}, "ground_state": {"method": "r²SCAN", "program": "dft", "energy_above_hull_meV_per_atom": 67, "magnetic_order": "none"}, "notes_on_the_results": {"notes": ["Without the coupling, neither edge is a threefold level that lies clear of the other bands, so no split-off energy is given."]}, "run_times": {"this_property": ["r²SCAN+SOC single point with band energies (12 atoms, 48 k-points, with a search for the band edges over many further k-points): 15 s on 16 vCPUs (AMD EPYC)."]}}